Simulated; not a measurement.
{"material": "amorphous Si₀.₈Al₀.₂N₁.₂₇ on GaN", "family": "amorphous insulators on GaN and silicon carbide", "design": {"channel": "GaN", "host": "Si", "guest": "Al", "share": 0.2, "nitrogen": 1}, "what": "one periodic stack of amorphous Si₀.₈Al₀.₂N₁.₂₇ and GaN(0001), with two interfaces", "formula": "Al13Ga120H18N207Si51", "method": "Quenched from the melt with the learned potential PET-MAD, and partly relaxed in r²SCAN with the channel's inner planes held. The barriers use this stack's line-up, HSE06 edges for the channel, and dielectric-dependent PBE0 edges for the vibrating glass. The channel is two mirrored halves, whose backs are capped with hydrogen and face each other across a gap.", "check_against_measurements": {"summary": "Barriers for holes were compared with 18 photoemission values from three groups, mostly of simple oxides on GaN. A change of insulator within one group's values was 0.63 eV off, against 1.03 eV for predicting no change, but among the metal oxides alone it was hardly better than predicting no change. Barriers for electrons failed the same check (1.6 eV off, no better than no change), and oxynitrides, the interface's own dipole and the other properties are unchecked.", "properties": {"barrier for holes": {"bar": "missed, with an error in a change of 0.63 eV, where 0.5 was allowed and predicting no change gives 1.03", "least_change_taken_as_resolved": "0.65 eV"}}, "failed": {"barrier for electrons": "an error in a change of 1.63 eV, against a bar of 0.50 and 1.60 for predicting no change"}}, "known_limit": "Against 12 measured cases on GaN and SiC, ten of this method's conduction edges were within about 0.8 eV, as often high as low. MgO's was about 3 eV too low, and that of an oxide of Al and Ti 1.5 eV too high. So a change in the barrier for electrons between insulators was no better than predicting none.", "caveats": ["By our own rule, a cell is partly crystallised if its cations' strongest Bragg peak is over half a perfect crystal's. Glassy ones have 0.15 to 0.4 of it, and some lie between.", "The hybrid's gaps of these glasses can miss those of real films by about 2 eV either way. Silica's is 9.9 eV against a measured 8.9 (Afanas'ev and Stesmans, 2000), and MgO's barriers on GaN are 2.3 eV for holes and 0.1 for electrons, against a measured 1.2 and 2.8 (Supardan and colleagues, 2019)."], "against_photoemission": "This very pair wasn't compared. In the check's Si₃N₄ on GaN, the barrier for holes is 0.53 eV above one group's measured value. This design may miss by another amount.", "quench_ps": 13.8, "partly_crystallised": false, "strongest_bragg_peak_of_the_cations": 0.25, "barriers_ev": {"electrons": 2.604, "holes": -0.854}, "r2scan_gap_at_one_k_point_ev": 0.316, "largest_force_left_ev_angstrom": 0.041, "structure_from_learned_potential": {"lattice_angstrom": [[9.567, 5.524, 0.0], [-9.567, 5.524, 0.0], [0.0, 0.0, 47.595]], "sites_fractional": [["Ga", 0.0021, 0.5027, 0.5944], ["Ga", 0.1699, 0.8304, 0.5896], ["Ga", 0.9992, 0.9936, 0.5882], ["Ga", 0.1699, 0.3233, 0.5915], ["Ga", 0.3243, 0.654, 0.5906], ["Ga", 0.3259, 0.1521, 0.588], ["Ga", 0.4953, 0.5, 0.5932], ["Ga", 0.6633, 0.8253, 0.5887], ["Ga", 0.508, 0.996, 0.5873], ["Ga", 0.6655, 0.3314, 0.584], ["Ga", 0.832, 0.6666, 0.5827], ["Ga", 0.8381, 0.1657, 0.5914], ["N", 0.1621, 0.6615, 0.5764], ["N", 0.3385, 0.9924, 0.5747], ["N", 0.1633, 0.1607, 0.5749], ["N", 0.3301, 0.4912, 0.5764], ["N", 0.4962, 0.8216, 0.5767], ["N", 0.4961, 0.3298, 0.5781], ["N", 0.6564, 0.6599, 0.5746], ["N", 0.8292, 0.9946, 0.5766], ["N", 0.6738, 0.1684, 0.5753], ["N", 0.8355, 0.4952, 0.5759], ["N", 0.008, 0.8345, 0.5738], ["N", 0.0049, 0.3354, 0.5794], ["Ga", 0.1658, 0.6659, 0.5354], ["Ga", 0.3332, 0.9984, 0.5343], ["Ga", 0.166, 0.1668, 0.5344], ["Ga", 0.3329, 0.4987, 0.5356], ["Ga", 0.4987, 0.8305, 0.5349], ["Ga", 0.4982, 0.3338, 0.535], ["Ga", 0.6633, 0.6656, 0.534], ["Ga", 0.8328, 0.9993, 0.5349], ["Ga", 0.6679, 0.166, 0.534], ["Ga", 0.8358, 0.4994, 0.534], ["Ga", 0.0033, 0.8355, 0.5337], ["Ga", 0.0016, 0.3348, 0.5365], ["N", 0.0, 0.5, 0.5215], ["N", 0.1667, 0.8333, 0.5215], ["N", 0.0, 0.0, 0.5215], ["N", 0.1667, 0.3333, 0.5215], ["N", 0.3333, 0.6667, 0.5215], ["N", 0.3333, 0.1667, 0.5215], ["N", 0.5, 0.5, 0.5215], ["N", 0.6667, 0.8333, 0.5215], ["N", 0.5, 0.0, 0.5215], ["N", 0.6667, 0.3333, 0.5215], ["N", 0.8333, 0.6667, 0.5215], ["N", 0.8333, 0.1667, 0.5215], ["Ga", 0.0, 0.5, 0.4804], ["Ga", 0.1667, 0.8333, 0.4804], ["Ga", 0.0, 0.0, 0.4804], ["Ga", 0.1667, 0.3333, 0.4804], ["Ga", 0.3333, 0.6667, 0.4804], ["Ga", 0.3333, 0.1667, 0.4804], ["Ga", 0.5, 0.5, 0.4804], ["Ga", 0.6667, 0.8333, 0.4804], ["Ga", 0.5, 0.0, 0.4804], ["Ga", 0.6667, 0.3333, 0.4804], ["Ga", 0.8333, 0.6667, 0.4804], ["Ga", 0.8333, 0.1667, 0.4804], ["N", 0.1667, 0.6667, 0.4669], ["N", 0.3333, 1.0, 0.4669], ["N", 0.1667, 0.1667, 0.4669], ["N", 0.3333, 0.5, 0.4669], ["N", 0.5, 0.8333, 0.4669], ["N", 0.5, 0.3333, 0.4669], ["N", 0.6667, 0.6667, 0.4669], ["N", 0.8333, 1.0, 0.4669], ["N", 0.6667, 0.1667, 0.4669], ["N", 0.8333, 0.5, 0.4669], ["N", 0.0, 0.8333, 0.4669], ["N", 1.0, 0.3333, 0.4669], ["Ga", 0.1667, 0.6667, 0.4258], ["Ga", 0.3333, 1.0, 0.4258], ["Ga", 0.1667, 0.1667, 0.4258], ["Ga", 0.3333, 0.5, 0.4258], ["Ga", 0.5, 0.8333, 0.4258], ["Ga", 0.5, 0.3333, 0.4258], ["Ga", 0.6667, 0.6667, 0.4258], ["Ga", 0.8333, 1.0, 0.4258], ["Ga", 0.6667, 0.1667, 0.4258], ["Ga", 0.8333, 0.5, 0.4258], ["Ga", 0.0, 0.8333, 0.4258], ["Ga", 1.0, 0.3333, 0.4258], ["N", 0.0, 0.5, 0.4124], ["N", 0.1667, 0.8333, 0.4124], ["N", 0.0, 0.0, 0.4124], ["N", 0.1667, 0.3333, 0.4124], ["N", 0.3333, 0.6667, 0.4124], ["N", 0.3333, 0.1667, 0.4124], ["N", 0.5, 0.5, 0.4124], ["N", 0.6667, 0.8333, 0.4124], ["N", 0.5, 0.0, 0.4124], ["N", 0.6667, 0.3333, 0.4124], ["N", 0.8333, 0.6667, 0.4124], ["N", 0.8333, 0.1667, 0.4124], ["Ga", 0.0, 0.5, 0.3712], ["Ga", 0.1667, 0.8333, 0.3712], ["Ga", 0.0, 0.0, 0.3712], ["Ga", 0.1667, 0.3333, 0.3712], ["Ga", 0.3333, 0.6667, 0.3712], ["Ga", 0.3333, 0.1667, 0.3712], ["Ga", 0.5, 0.5, 0.3712], ["Ga", 0.6667, 0.8333, 0.3712], ["Ga", 0.5, 0.0, 0.3712], ["Ga", 0.6667, 0.3333, 0.3712], ["Ga", 0.8333, 0.6667, 0.3712], ["Ga", 0.8333, 0.1667, 0.3712], ["N", 0.1667, 0.6667, 0.3578], ["N", 0.3333, 1.0, 0.3578], ["N", 0.1667, 0.1667, 0.3578], ["N", 0.3333, 0.5, 0.3578], ["N", 0.5, 0.8333, 0.3578], ["N", 0.5, 0.3333, 0.3578], ["N", 0.6667, 0.6667, 0.3578], ["N", 0.8333, 1.0, 0.3578], ["N", 0.6667, 0.1667, 0.3578], ["N", 0.8333, 0.5, 0.3578], ["N", 0.0, 0.8333, 0.3578], ["N", 1.0, 0.3333, 0.3578], ["H", 0.3333, 1.0, 0.3364], ["H", 0.1667, 0.1667, 0.3364], ["H", 0.3333, 0.5, 0.3364], ["H", 0.5, 0.8333, 0.3364], ["H", 0.6667, 0.6667, 0.3364], ["H", 0.6667, 0.1667, 0.3364], ["H", 0.8333, 0.5, 0.3364], ["H", 0.0, 0.8333, 0.3364], ["H", 1.0, 0.3333, 0.3364], ["Ga", 0.0023, 0.5079, 0.003], ["Ga", 0.1693, 0.8379, 0.0058], ["Ga", 0.0059, 0.0157, 0.9978], ["Ga", 0.1688, 0.3417, 0.9992], ["Ga", 0.3315, 0.6665, 0.9999], ["Ga", 0.3404, 0.1775, 0.0004], ["Ga", 0.5084, 0.5054, 0.9993], ["Ga", 0.6619, 0.8359, 0.9946], ["Ga", 0.5021, 0.0005, 0.0014], ["Ga", 0.6689, 0.3365, 0.0027], ["Ga", 0.8361, 0.6812, 0.9944], ["Ga", 0.834, 0.1771, 0.0019], ["N", 0.1691, 0.673, 0.0155], ["N", 0.3356, 0.006, 0.0133], ["N", 0.1709, 0.1748, 0.0132], ["N", 0.3389, 0.5028, 0.0129], ["N", 0.5001, 0.8318, 0.0135], ["N", 0.5041, 0.3387, 0.0148], ["N", 0.6726, 0.6781, 0.0118], ["N", 0.8313, 0.0028, 0.0106], ["N", 0.6659, 0.1693, 0.0156], ["N", 0.8331, 0.5124, 0.0124], ["N", 0.0027, 0.8432, 0.0109], ["N", 0.0017, 0.3392, 0.0155], ["Ga", 0.1676, 0.6665, 0.0561], ["Ga", 0.3351, 0.002, 0.0553], ["Ga", 0.1669, 0.168, 0.0543], ["Ga", 0.3343, 0.5, 0.0541], ["Ga", 0.5009, 0.8322, 0.0542], ["Ga", 0.5005, 0.3345, 0.0552], ["Ga", 0.6677, 0.6689, 0.0531], ["Ga", 0.8317, 0.9989, 0.0533], ["Ga", 0.6669, 0.1669, 0.0557], ["Ga", 0.8331, 0.5026, 0.0542], ["Ga", 0.998, 0.8338, 0.0542], ["Ga", 0.0006, 0.3334, 0.0555], ["N", 0.0, 0.5, 0.068], ["N", 0.1667, 0.8333, 0.068], ["N", 0.0, 0.0, 0.068], ["N", 0.1667, 0.3333, 0.068], ["N", 0.3333, 0.6667, 0.068], ["N", 0.3333, 0.1667, 0.068], ["N", 0.5, 0.5, 0.068], ["N", 0.6667, 0.8333, 0.068], ["N", 0.5, 0.0, 0.068], ["N", 0.6667, 0.3333, 0.068], ["N", 0.8333, 0.6667, 0.068], ["N", 0.8333, 0.1667, 0.068], ["Ga", 0.0, 0.5, 0.1091], ["Ga", 0.1667, 0.8333, 0.1091], ["Ga", 0.0, 0.0, 0.1091], ["Ga", 0.1667, 0.3333, 0.1091], ["Ga", 0.3333, 0.6667, 0.1091], ["Ga", 0.3333, 0.1667, 0.1091], ["Ga", 0.5, 0.5, 0.1091], ["Ga", 0.6667, 0.8333, 0.1091], ["Ga", 0.5, 0.0, 0.1091], ["Ga", 0.6667, 0.3333, 0.1091], ["Ga", 0.8333, 0.6667, 0.1091], ["Ga", 0.8333, 0.1667, 0.1091], ["N", 0.1667, 0.6667, 0.1226], ["N", 0.3333, 1.0, 0.1226], ["N", 0.1667, 0.1667, 0.1226], ["N", 0.3333, 0.5, 0.1226], ["N", 0.5, 0.8333, 0.1226], ["N", 0.5, 0.3333, 0.1226], ["N", 0.6667, 0.6667, 0.1226], ["N", 0.8333, 1.0, 0.1226], ["N", 0.6667, 0.1667, 0.1226], ["N", 0.8333, 0.5, 0.1226], ["N", 0.0, 0.8333, 0.1226], ["N", 1.0, 0.3333, 0.1226], ["Ga", 0.1667, 0.6667, 0.1637], ["Ga", 0.3333, 1.0, 0.1637], ["Ga", 0.1667, 0.1667, 0.1637], ["Ga", 0.3333, 0.5, 0.1637], ["Ga", 0.5, 0.8333, 0.1637], ["Ga", 0.5, 0.3333, 0.1637], ["Ga", 0.6667, 0.6667, 0.1637], ["Ga", 0.8333, 1.0, 0.1637], ["Ga", 0.6667, 0.1667, 0.1637], ["Ga", 0.8333, 0.5, 0.1637], ["Ga", 0.0, 0.8333, 0.1637], ["Ga", 1.0, 0.3333, 0.1637], ["N", 0.0, 0.5, 0.1772], ["N", 0.1667, 0.8333, 0.1772], ["N", 0.0, 0.0, 0.1772], ["N", 0.1667, 0.3333, 0.1772], ["N", 0.3333, 0.6667, 0.1772], ["N", 0.3333, 0.1667, 0.1772], ["N", 0.5, 0.5, 0.1772], ["N", 0.6667, 0.8333, 0.1772], ["N", 0.5, 0.0, 0.1772], ["N", 0.6667, 0.3333, 0.1772], ["N", 0.8333, 0.6667, 0.1772], ["N", 0.8333, 0.1667, 0.1772], ["Ga", 0.0, 0.5, 0.2183], ["Ga", 0.1667, 0.8333, 0.2183], ["Ga", 0.0, 0.0, 0.2183], ["Ga", 0.1667, 0.3333, 0.2183], ["Ga", 0.3333, 0.6667, 0.2183], ["Ga", 0.3333, 0.1667, 0.2183], ["Ga", 0.5, 0.5, 0.2183], ["Ga", 0.6667, 0.8333, 0.2183], ["Ga", 0.5, 0.0, 0.2183], ["Ga", 0.6667, 0.3333, 0.2183], ["Ga", 0.8333, 0.6667, 0.2183], ["Ga", 0.8333, 0.1667, 0.2183], ["N", 0.1667, 0.6667, 0.2317], ["N", 0.3333, 1.0, 0.2317], ["N", 0.1667, 0.1667, 0.2317], ["N", 0.3333, 0.5, 0.2317], ["N", 0.5, 0.8333, 0.2317], ["N", 0.5, 0.3333, 0.2317], ["N", 0.6667, 0.6667, 0.2317], ["N", 0.8333, 1.0, 0.2317], ["N", 0.6667, 0.1667, 0.2317], ["N", 0.8333, 0.5, 0.2317], ["N", 0.0, 0.8333, 0.2317], ["N", 1.0, 0.3333, 0.2317], ["H", 0.3333, 1.0, 0.2532], ["H", 0.1667, 0.1667, 0.2532], ["H", 0.3333, 0.5, 0.2532], ["H", 0.5, 0.8333, 0.2532], ["H", 0.6667, 0.6667, 0.2532], ["H", 0.6667, 0.1667, 0.2532], ["H", 0.8333, 0.5, 0.2532], ["H", 0.0, 0.8333, 0.2532], ["H", 1.0, 0.3333, 0.2532], ["N", 0.5457, 0.0816, 0.7652], ["Si", 0.6787, 0.1052, 0.6439], ["N", 0.2612, 0.1541, 0.9064], ["N", 0.7263, 0.3276, 0.8661], ["Si", 0.4243, 0.9141, 0.757], ["Si", 0.9923, 0.204, 0.9474], ["Si", 0.2371, 0.3182, 0.8494], ["N", 0.2589, 0.7255, 0.6794], ["N", 0.3514, 0.0326, 0.8122], ["Al", 0.9334, 0.069, 0.8877], ["N", 0.4526, 0.2923, 0.6612], ["N", 0.135, 0.3522, 0.9601], ["N", 0.0597, 0.5919, 0.7402], ["Si", 0.6581, 0.656, 0.944], ["N", 0.704, 0.8267, 0.6487], ["N", 0.3879, 0.0315, 0.677], ["Si", 0.5734, 0.4867, 0.7772], ["N", 0.1801, 0.9407, 0.8642], ["Si", 0.7977, 0.98, 0.7973], ["N", 0.4574, 0.5477, 0.7857], ["Si", 0.8824, 0.6183, 0.6435], ["N", 0.5174, 0.7179, 0.8609], ["N", 0.7681, 0.9445, 0.8308], ["Si", 0.8552, 0.3861, 0.9506], ["N", 0.8383, 0.7409, 0.9534], ["Si", 0.2625, 0.1918, 0.7922], ["N", 0.7354, 0.5395, 0.7903], ["Si", 0.8802, 0.452, 0.8528], ["Si", 0.2819, 0.204, 0.6495], ["Si", 0.1969, 0.9094, 0.7946], ["Si", 0.0598, 0.3465, 0.6966], ["N", 0.9541, 0.7776, 0.6645], ["Al", 0.799, 0.4009, 0.7926], ["N", 0.8154, 0.1169, 0.781], ["N", 0.4247, 0.9081, 0.7214], ["Si", 0.5039, 0.1591, 0.7914], ["Si", 0.1768, 0.6695, 0.6463], ["N", 0.6444, 0.2509, 0.8109], ["N", 0.0297, 0.0626, 0.9564], ["N", 0.5572, 0.299, 0.7117], ["N", 0.1922, 0.83, 0.6323], ["N", 0.9743, 0.7861, 0.7518], ["N", 0.6697, 0.3066, 0.9609], ["N", 0.3245, 0.6042, 0.7302], ["N", 0.2994, 0.6592, 0.961], ["Al", 0.8831, 0.7234, 0.79], ["N", 0.5267, 0.7629, 0.6962], ["N", 0.259, 0.2027, 0.8285], ["N", 0.2774, 0.0873, 0.6252], ["Si", 0.1152, 0.7685, 0.7437], ["N", 0.5568, 0.4821, 0.7414], ["Si", 0.5698, 0.4669, 0.6554], ["N", 0.6161, 0.7884, 0.9528], ["Si", 0.532, 0.3413, 0.948], ["N", 0.6694, 0.2052, 0.6688], ["N", 0.1597, 0.0714, 0.6712], ["N", 0.9545, 0.6144, 0.872], ["Si", 0.6507, 0.1374, 0.9494], ["N", 0.6159, 0.5746, 0.6847], ["Si", 0.6641, 0.7535, 0.6819], ["Si", 0.1179, 0.5163, 0.8372], ["N", 0.9947, 0.549, 0.6376], ["Si", 0.14, 0.9781, 0.8965], ["Si", 0.8971, 0.4624, 0.7264], ["Si", 0.2276, 0.1063, 0.941], ["N", 0.8571, 0.8804, 0.7831], ["N", 0.442, 0.1811, 0.8639], ["Al", 0.9931, 0.1434, 0.6486], ["N", 0.1432, 0.9269, 0.9342], ["Si", 0.4128, 0.6486, 0.7624], ["Si", 0.004, 0.5289, 0.896], ["N", 0.0511, 0.788, 0.8116], ["N", 0.1558, 0.8722, 0.7127], ["Si", 0.1086, 0.9375, 0.6463], ["Si", 0.3426, 0.6386, 0.6953], ["Al", 0.8291, 0.3811, 0.6654], ["N", 0.2198, 0.4383, 0.829], ["Si", 0.6506, 0.8963, 0.8544], ["Si", 0.5922, 0.0059, 0.8936], ["N", 0.1885, 0.2923, 0.6344], ["N", 0.8321, 0.6941, 0.6196], ["Si", 0.7339, 0.1529, 0.7559], ["Si", 0.4149, 0.2725, 0.8891], ["Si", 0.2965, 0.4738, 0.6444], ["Si", 0.8472, 0.8234, 0.6404], ["N", 0.5547, 0.3422, 0.9121], ["N", 0.6119, 0.6435, 0.9079], ["Al", 0.5918, 0.1806, 0.8459], ["Si", 0.9689, 0.892, 0.9369], ["N", 0.5431, 0.9816, 0.8583], ["Si", 0.1654, 0.5231, 0.7464], ["Al", 0.6271, 0.8158, 0.9116], ["Si", 0.6934, 0.3184, 0.9006], ["Al", 0.3853, 0.7801, 0.8669], ["N", 0.0178, 0.065, 0.7347], ["N", 0.952, 0.4722, 0.8201], ["N", 0.833, 0.2078, 0.9605], ["N", 0.8078, 0.3379, 0.7533], ["N", 0.4678, 0.5074, 0.6331], ["Si", 0.5182, 0.2007, 0.6813], ["Si", 0.3068, 0.8849, 0.6965], ["Si", 0.0658, 0.3395, 0.8923], ["N", 0.7311, 0.9665, 0.8881], ["Si", 0.8747, 0.0335, 0.7113], ["N", 0.5308, 0.0105, 0.6263], ["Si", 0.5679, 0.8847, 0.7227], ["N", 0.9747, 0.1712, 0.6865], ["Si", 0.6513, 0.4899, 0.7122], ["N", 0.2191, 0.688, 0.848], ["N", 0.1, 0.233, 0.8711], ["Si", 0.1544, 0.5144, 0.9493], ["N", 0.1587, 0.0299, 0.7786], ["N", 0.5677, 0.4995, 0.9613], ["N", 0.2801, 0.2264, 0.7269], ["N", 0.2544, 0.846, 0.7675], ["N", 0.8418, 0.1616, 0.6316], ["N", 0.9871, 0.981, 0.6287], ["N", 0.4675, 0.8452, 0.9076], ["N", 0.3698, 0.2077, 0.9607], ["N", 0.96, 0.2064, 0.9135], ["Si", 0.2773, 0.4541, 0.795], ["Al", 0.1715, 0.0572, 0.7092], ["Si", 0.509, 0.5824, 0.8793], ["N", 0.729, 0.0405, 0.7252], ["N", 0.7307, 0.4664, 0.6506], ["N", 0.8516, 0.4273, 0.9165], ["N", 0.2425, 0.568, 0.7788], ["Si", 0.3017, 0.0812, 0.8437], ["N", 0.4441, 0.2735, 0.7767], ["Al", 0.9217, 0.7596, 0.7062], ["N", 0.0103, 0.4193, 0.8683], ["N", 0.8155, 0.8577, 0.7029], ["Al", 0.3696, 0.9938, 0.6393], ["N", 0.2004, 0.2924, 0.7785], ["N", 0.0952, 0.3539, 0.7323], ["Al", 0.4474, 0.814, 0.9466], ["N", 0.0053, 0.5131, 0.9637], ["N", 0.9449, 0.4087, 0.6954], ["Si", 0.9971, 0.9479, 0.7618], ["N", 0.6408, 0.1494, 0.9134], ["N", 0.1331, 0.5042, 0.9128], ["N", 0.8263, 0.5612, 0.7134], ["Si", 0.4477, 0.3024, 0.7376], ["Al", 0.0902, 0.7567, 0.8481], ["N", 0.2443, 0.4704, 0.6792], ["N", 0.5231, 0.9911, 0.9627], ["N", 0.5211, 0.8241, 0.7595], ["N", 0.2652, 0.5982, 0.6284], ["N", 0.3942, 0.4109, 0.8728], ["Si", 0.1504, 0.2435, 0.744], ["N", 0.9663, 0.9328, 0.9016]]}, "structure_after_r2scan": {"lattice_angstrom": [[9.567, 5.524, 0.0], [-9.567, 5.524, 0.0], [0.0, 0.0, 47.595]], "sites_fractional": [["Ga", 0.0009, 0.5035, 0.5949], ["Ga", 0.169, 0.8312, 0.59], ["Ga", 0.9976, 0.9937, 0.5887], ["Ga", 0.1687, 0.3235, 0.592], ["Ga", 0.3236, 0.6544, 0.591], ["Ga", 0.3248, 0.1525, 0.5883], ["Ga", 0.4935, 0.5001, 0.5933], ["Ga", 0.6624, 0.8248, 0.5909], ["Ga", 0.507, 0.9965, 0.5876], ["Ga", 0.6654, 0.3323, 0.585], ["Ga", 0.8304, 0.6668, 0.5829], ["Ga", 0.8363, 0.1647, 0.5916], ["N", 0.1617, 0.6625, 0.5765], ["N", 0.3375, 0.993, 0.5747], ["N", 0.1621, 0.161, 0.5751], ["N", 0.3285, 0.4915, 0.5764], ["N", 0.496, 0.8219, 0.5771], ["N", 0.4953, 0.3299, 0.578], ["N", 0.6549, 0.6602, 0.5748], ["N", 0.8277, 0.9935, 0.5767], ["N", 0.673, 0.1688, 0.5753], ["N", 0.8349, 0.4961, 0.5759], ["N", 0.0073, 0.8353, 0.574], ["N", 0.0038, 0.3355, 0.5795], ["Ga", 0.1656, 0.6661, 0.5358], ["Ga", 0.3331, 0.9983, 0.5346], ["Ga", 0.1656, 0.1668, 0.5348], ["Ga", 0.3325, 0.4986, 0.5358], ["Ga", 0.4992, 0.8304, 0.5355], ["Ga", 0.4982, 0.3338, 0.5354], ["Ga", 0.6628, 0.666, 0.5345], ["Ga", 0.8321, 0.9988, 0.5355], ["Ga", 0.6681, 0.1664, 0.5344], ["Ga", 0.8356, 0.4992, 0.5345], ["Ga", 0.0034, 0.8358, 0.534], ["Ga", 0.0016, 0.3349, 0.5369], ["N", 0.0, 0.5, 0.5215], ["N", 0.1667, 0.8333, 0.5215], ["N", 0.0, 0.0, 0.5215], ["N", 0.1667, 0.3333, 0.5215], ["N", 0.3333, 0.6667, 0.5215], ["N", 0.3333, 0.1667, 0.5215], ["N", 0.5, 0.5, 0.5215], ["N", 0.6667, 0.8333, 0.5215], ["N", 0.5, 0.0, 0.5215], ["N", 0.6667, 0.3333, 0.5215], ["N", 0.8333, 0.6667, 0.5215], ["N", 0.8333, 0.1667, 0.5215], ["Ga", 0.0, 0.5, 0.4804], ["Ga", 0.1667, 0.8333, 0.4804], ["Ga", 0.0, 0.0, 0.4804], ["Ga", 0.1667, 0.3333, 0.4804], ["Ga", 0.3333, 0.6667, 0.4804], ["Ga", 0.3333, 0.1667, 0.4804], ["Ga", 0.5, 0.5, 0.4804], ["Ga", 0.6667, 0.8333, 0.4804], ["Ga", 0.5, 0.0, 0.4804], ["Ga", 0.6667, 0.3333, 0.4804], ["Ga", 0.8333, 0.6667, 0.4804], ["Ga", 0.8333, 0.1667, 0.4804], ["N", 0.1667, 0.6667, 0.4669], ["N", 0.3333, 1.0, 0.4669], ["N", 0.1667, 0.1667, 0.4669], ["N", 0.3333, 0.5, 0.4669], ["N", 0.5, 0.8333, 0.4669], ["N", 0.5, 0.3333, 0.4669], ["N", 0.6667, 0.6667, 0.4669], ["N", 0.8333, 1.0, 0.4669], ["N", 0.6667, 0.1667, 0.4669], ["N", 0.8333, 0.5, 0.4669], ["N", 0.0, 0.8333, 0.4669], ["N", 1.0, 0.3333, 0.4669], ["Ga", 0.1667, 0.6667, 0.4258], ["Ga", 0.3333, 1.0, 0.4258], ["Ga", 0.1667, 0.1667, 0.4258], ["Ga", 0.3333, 0.5, 0.4258], ["Ga", 0.5, 0.8333, 0.4258], ["Ga", 0.5, 0.3333, 0.4258], ["Ga", 0.6667, 0.6667, 0.4258], ["Ga", 0.8333, 1.0, 0.4258], ["Ga", 0.6667, 0.1667, 0.4258], ["Ga", 0.8333, 0.5, 0.4258], ["Ga", 0.0, 0.8333, 0.4258], ["Ga", 1.0, 0.3333, 0.4258], ["N", 0.0, 0.5, 0.4124], ["N", 0.1667, 0.8333, 0.4124], ["N", 0.0, 0.0, 0.4124], ["N", 0.1667, 0.3333, 0.4124], ["N", 0.3333, 0.6667, 0.4124], ["N", 0.3333, 0.1667, 0.4124], ["N", 0.5, 0.5, 0.4124], ["N", 0.6667, 0.8333, 0.4124], ["N", 0.5, 0.0, 0.4124], ["N", 0.6667, 0.3333, 0.4124], ["N", 0.8333, 0.6667, 0.4124], ["N", 0.8333, 0.1667, 0.4124], ["Ga", 0.0, 0.5, 0.3712], ["Ga", 0.1667, 0.8333, 0.3712], ["Ga", 0.0, 0.0, 0.3712], ["Ga", 0.1667, 0.3333, 0.3712], ["Ga", 0.3333, 0.6667, 0.3712], ["Ga", 0.3333, 0.1667, 0.3712], ["Ga", 0.5, 0.5, 0.3712], ["Ga", 0.6667, 0.8333, 0.3712], ["Ga", 0.5, 0.0, 0.3712], ["Ga", 0.6667, 0.3333, 0.3712], ["Ga", 0.8333, 0.6667, 0.3712], ["Ga", 0.8333, 0.1667, 0.3712], ["N", 0.1667, 0.6667, 0.3578], ["N", 0.3333, 1.0, 0.3578], ["N", 0.1667, 0.1667, 0.3578], ["N", 0.3333, 0.5, 0.3578], ["N", 0.5, 0.8333, 0.3578], ["N", 0.5, 0.3333, 0.3578], ["N", 0.6667, 0.6667, 0.3578], ["N", 0.8333, 1.0, 0.3578], ["N", 0.6667, 0.1667, 0.3578], ["N", 0.8333, 0.5, 0.3578], ["N", 0.0, 0.8333, 0.3578], ["N", 1.0, 0.3333, 0.3578], ["H", 0.3333, 1.0, 0.3364], ["H", 0.1667, 0.1667, 0.3364], ["H", 0.3333, 0.5, 0.3364], ["H", 0.5, 0.8333, 0.3364], ["H", 0.6667, 0.6667, 0.3364], ["H", 0.6667, 0.1667, 0.3364], ["H", 0.8333, 0.5, 0.3364], ["H", 0.0, 0.8333, 0.3364], ["H", 1.0, 0.3333, 0.3364], ["Ga", 0.0014, 0.506, 0.0027], ["Ga", 0.169, 0.8364, 0.0051], ["Ga", 0.0052, 0.0142, 0.9977], ["Ga", 0.1682, 0.3399, 0.9991], ["Ga", 0.3309, 0.6646, 0.9998], ["Ga", 0.34, 0.1763, 0.0003], ["Ga", 0.5087, 0.5036, 0.9991], ["Ga", 0.6603, 0.8331, 0.9942], ["Ga", 0.5018, 0.9987, 0.0013], ["Ga", 0.6684, 0.3346, 0.0024], ["Ga", 0.8356, 0.6806, 0.9943], ["Ga", 0.8336, 0.1757, 0.0017], ["N", 0.1682, 0.6715, 0.0154], ["N", 0.3353, 0.0046, 0.0133], ["N", 0.1706, 0.1734, 0.0132], ["N", 0.3387, 0.5009, 0.0128], ["N", 0.4993, 0.8299, 0.0135], ["N", 0.5044, 0.3374, 0.0148], ["N", 0.6719, 0.6763, 0.0119], ["N", 0.8308, 0.0018, 0.0106], ["N", 0.6658, 0.168, 0.0155], ["N", 0.8325, 0.5108, 0.0124], ["N", 0.0027, 0.8423, 0.011], ["N", 0.0014, 0.3376, 0.0155], ["Ga", 0.1675, 0.6665, 0.0558], ["Ga", 0.3349, 0.0018, 0.055], ["Ga", 0.1669, 0.168, 0.0541], ["Ga", 0.3343, 0.4996, 0.0539], ["Ga", 0.5009, 0.8319, 0.054], ["Ga", 0.5005, 0.3345, 0.0551], ["Ga", 0.6677, 0.6687, 0.053], ["Ga", 0.8315, 0.9987, 0.053], ["Ga", 0.6669, 0.1669, 0.0556], ["Ga", 0.8328, 0.5026, 0.0539], ["Ga", 0.9979, 0.8338, 0.0539], ["Ga", 0.0005, 0.3333, 0.0553], ["N", 0.0, 0.5, 0.068], ["N", 0.1667, 0.8333, 0.068], ["N", 0.0, 0.0, 0.068], ["N", 0.1667, 0.3333, 0.068], ["N", 0.3333, 0.6667, 0.068], ["N", 0.3333, 0.1667, 0.068], ["N", 0.5, 0.5, 0.068], ["N", 0.6667, 0.8333, 0.068], ["N", 0.5, 0.0, 0.068], ["N", 0.6667, 0.3333, 0.068], ["N", 0.8333, 0.6667, 0.068], ["N", 0.8333, 0.1667, 0.068], ["Ga", 0.0, 0.5, 0.1091], ["Ga", 0.1667, 0.8333, 0.1091], ["Ga", 0.0, 0.0, 0.1091], ["Ga", 0.1667, 0.3333, 0.1091], ["Ga", 0.3333, 0.6667, 0.1091], ["Ga", 0.3333, 0.1667, 0.1091], ["Ga", 0.5, 0.5, 0.1091], ["Ga", 0.6667, 0.8333, 0.1091], ["Ga", 0.5, 0.0, 0.1091], ["Ga", 0.6667, 0.3333, 0.1091], ["Ga", 0.8333, 0.6667, 0.1091], ["Ga", 0.8333, 0.1667, 0.1091], ["N", 0.1667, 0.6667, 0.1226], ["N", 0.3333, 1.0, 0.1226], ["N", 0.1667, 0.1667, 0.1226], ["N", 0.3333, 0.5, 0.1226], ["N", 0.5, 0.8333, 0.1226], ["N", 0.5, 0.3333, 0.1226], ["N", 0.6667, 0.6667, 0.1226], ["N", 0.8333, 1.0, 0.1226], ["N", 0.6667, 0.1667, 0.1226], ["N", 0.8333, 0.5, 0.1226], ["N", 0.0, 0.8333, 0.1226], ["N", 1.0, 0.3333, 0.1226], ["Ga", 0.1667, 0.6667, 0.1637], ["Ga", 0.3333, 1.0, 0.1637], ["Ga", 0.1667, 0.1667, 0.1637], ["Ga", 0.3333, 0.5, 0.1637], ["Ga", 0.5, 0.8333, 0.1637], ["Ga", 0.5, 0.3333, 0.1637], ["Ga", 0.6667, 0.6667, 0.1637], ["Ga", 0.8333, 1.0, 0.1637], ["Ga", 0.6667, 0.1667, 0.1637], ["Ga", 0.8333, 0.5, 0.1637], ["Ga", 0.0, 0.8333, 0.1637], ["Ga", 1.0, 0.3333, 0.1637], ["N", 0.0, 0.5, 0.1772], ["N", 0.1667, 0.8333, 0.1772], ["N", 0.0, 0.0, 0.1772], ["N", 0.1667, 0.3333, 0.1772], ["N", 0.3333, 0.6667, 0.1772], ["N", 0.3333, 0.1667, 0.1772], ["N", 0.5, 0.5, 0.1772], ["N", 0.6667, 0.8333, 0.1772], ["N", 0.5, 0.0, 0.1772], ["N", 0.6667, 0.3333, 0.1772], ["N", 0.8333, 0.6667, 0.1772], ["N", 0.8333, 0.1667, 0.1772], ["Ga", 0.0, 0.5, 0.2183], ["Ga", 0.1667, 0.8333, 0.2183], ["Ga", 0.0, 0.0, 0.2183], ["Ga", 0.1667, 0.3333, 0.2183], ["Ga", 0.3333, 0.6667, 0.2183], ["Ga", 0.3333, 0.1667, 0.2183], ["Ga", 0.5, 0.5, 0.2183], ["Ga", 0.6667, 0.8333, 0.2183], ["Ga", 0.5, 0.0, 0.2183], ["Ga", 0.6667, 0.3333, 0.2183], ["Ga", 0.8333, 0.6667, 0.2183], ["Ga", 0.8333, 0.1667, 0.2183], ["N", 0.1667, 0.6667, 0.2317], ["N", 0.3333, 1.0, 0.2317], ["N", 0.1667, 0.1667, 0.2317], ["N", 0.3333, 0.5, 0.2317], ["N", 0.5, 0.8333, 0.2317], ["N", 0.5, 0.3333, 0.2317], ["N", 0.6667, 0.6667, 0.2317], ["N", 0.8333, 1.0, 0.2317], ["N", 0.6667, 0.1667, 0.2317], ["N", 0.8333, 0.5, 0.2317], ["N", 0.0, 0.8333, 0.2317], ["N", 1.0, 0.3333, 0.2317], ["H", 0.3333, 1.0, 0.2532], ["H", 0.1667, 0.1667, 0.2532], ["H", 0.3333, 0.5, 0.2532], ["H", 0.5, 0.8333, 0.2532], ["H", 0.6667, 0.6667, 0.2532], ["H", 0.6667, 0.1667, 0.2532], ["H", 0.8333, 0.5, 0.2532], ["H", 0.0, 0.8333, 0.2532], ["H", 1.0, 0.3333, 0.2532], ["N", 0.5415, 0.0807, 0.7654], ["Si", 0.6772, 0.1101, 0.644], ["N", 0.2622, 0.1505, 0.9065], ["N", 0.7241, 0.3227, 0.866], ["Si", 0.4199, 0.9133, 0.7572], ["Si", 0.9914, 0.1998, 0.9473], ["Si", 0.2338, 0.314, 0.8495], ["N", 0.2555, 0.7265, 0.6796], ["N", 0.3488, 0.0303, 0.8123], ["Al", 0.9302, 0.064, 0.8874], ["N", 0.4495, 0.2929, 0.6614], ["N", 0.134, 0.3487, 0.9601], ["N", 0.0545, 0.5916, 0.7405], ["Si", 0.6572, 0.6538, 0.9437], ["N", 0.6996, 0.8245, 0.6484], ["N", 0.3846, 0.0309, 0.677], ["Si", 0.5694, 0.4873, 0.7778], ["N", 0.1791, 0.9366, 0.8644], ["Si", 0.8029, 0.9846, 0.7986], ["N", 0.4516, 0.5459, 0.786], ["Si", 0.8808, 0.6195, 0.6436], ["N", 0.5197, 0.7167, 0.8608], ["N", 0.7792, 0.9539, 0.8325], ["Si", 0.8539, 0.3809, 0.9503], ["N", 0.8372, 0.7392, 0.9536], ["Si", 0.2587, 0.1894, 0.7923], ["N", 0.7313, 0.539, 0.7908], ["Si", 0.878, 0.4464, 0.8527], ["Si", 0.279, 0.2042, 0.6499], ["Si", 0.1927, 0.9069, 0.7948], ["Si", 0.054, 0.3453, 0.6972], ["N", 0.9524, 0.7789, 0.6646], ["Al", 0.7935, 0.3995, 0.7928], ["N", 0.8108, 0.1155, 0.7819], ["N", 0.4211, 0.9086, 0.7215], ["Si", 0.5003, 0.1588, 0.7915], ["Si", 0.1749, 0.6706, 0.6467], ["N", 0.6394, 0.2511, 0.8112], ["N", 0.0289, 0.0595, 0.9567], ["N", 0.551, 0.2985, 0.7121], ["N", 0.1913, 0.8318, 0.6323], ["N", 0.9691, 0.7854, 0.7515], ["N", 0.6682, 0.3032, 0.9609], ["N", 0.3175, 0.6032, 0.7306], ["N", 0.2977, 0.6562, 0.961], ["Al", 0.8804, 0.7222, 0.7903], ["N", 0.522, 0.7623, 0.6963], ["N", 0.2565, 0.1995, 0.8286], ["N", 0.2761, 0.0892, 0.6254], ["Si", 0.1117, 0.7683, 0.7438], ["N", 0.5527, 0.4825, 0.7419], ["Si", 0.5663, 0.4675, 0.6556], ["N", 0.6135, 0.7846, 0.9528], ["Si", 0.5315, 0.3391, 0.9477], ["N", 0.6649, 0.2072, 0.6691], ["N", 0.1569, 0.072, 0.6716], ["N", 0.9526, 0.6098, 0.8722], ["Si", 0.6483, 0.1337, 0.9492], ["N", 0.6113, 0.5741, 0.6849], ["Si", 0.6585, 0.7527, 0.6821], ["Si", 0.1159, 0.5133, 0.8369], ["N", 0.9939, 0.5522, 0.6374], ["Si", 0.14, 0.9755, 0.8963], ["Si", 0.8919, 0.4616, 0.7272], ["Si", 0.2287, 0.1034, 0.9408], ["N", 0.8544, 0.88, 0.7838], ["N", 0.44, 0.1766, 0.8639], ["Al", 0.9903, 0.1441, 0.6491], ["N", 0.1429, 0.9238, 0.9346], ["Si", 0.4062, 0.6471, 0.763], ["Si", 0.0012, 0.5235, 0.896], ["N", 0.0479, 0.7851, 0.8118], ["N", 0.1527, 0.8736, 0.7128], ["Si", 0.1059, 0.9377, 0.647], ["Si", 0.3377, 0.6391, 0.696], ["Al", 0.8207, 0.3836, 0.6675], ["N", 0.2162, 0.4341, 0.8294], ["Si", 0.6537, 0.896, 0.8547], ["Si", 0.589, 0.0017, 0.8936], ["N", 0.1856, 0.2927, 0.6346], ["N", 0.8317, 0.6964, 0.6197], ["Si", 0.7299, 0.151, 0.7567], ["Si", 0.4141, 0.2699, 0.8888], ["Si", 0.293, 0.4741, 0.645], ["Si", 0.8455, 0.8241, 0.6409], ["N", 0.5535, 0.3393, 0.912], ["N", 0.6091, 0.639, 0.9079], ["Al", 0.5892, 0.176, 0.8457], ["Si", 0.9691, 0.8899, 0.937], ["N", 0.5422, 0.9772, 0.8581], ["Si", 0.1584, 0.5209, 0.7468], ["Al", 0.6211, 0.8098, 0.9112], ["Si", 0.6913, 0.3148, 0.9003], ["Al", 0.385, 0.7783, 0.8657], ["N", 0.0133, 0.0637, 0.7349], ["N", 0.9489, 0.467, 0.8201], ["N", 0.8313, 0.204, 0.9605], ["N", 0.8041, 0.3365, 0.7538], ["N", 0.4643, 0.5072, 0.633], ["Si", 0.5125, 0.2002, 0.6818], ["Si", 0.3031, 0.8854, 0.6969], ["Si", 0.063, 0.3341, 0.8924], ["N", 0.7286, 0.9632, 0.8889], ["Si", 0.8694, 0.0328, 0.7118], ["N", 0.5291, 0.0138, 0.6263], ["Si", 0.5635, 0.8835, 0.7232], ["N", 0.97, 0.1705, 0.6869], ["Si", 0.6453, 0.4892, 0.7126], ["N", 0.2175, 0.6846, 0.8479], ["N", 0.0986, 0.2287, 0.8715], ["Si", 0.1533, 0.5107, 0.9491], ["N", 0.1549, 0.0276, 0.7787], ["N", 0.5665, 0.4969, 0.9612], ["N", 0.2756, 0.2264, 0.7273], ["N", 0.2501, 0.8447, 0.7675], ["N", 0.8386, 0.16, 0.6316], ["N", 0.9848, 0.9822, 0.6292], ["N", 0.465, 0.8407, 0.9076], ["N", 0.3698, 0.2058, 0.9608], ["N", 0.9573, 0.2008, 0.9137], ["Si", 0.2724, 0.4512, 0.7952], ["Al", 0.1665, 0.0569, 0.7098], ["Si", 0.5089, 0.579, 0.8788], ["N", 0.7248, 0.0388, 0.7257], ["N", 0.727, 0.4675, 0.6501], ["N", 0.8493, 0.4226, 0.9165], ["N", 0.2353, 0.5643, 0.7793], ["Si", 0.2991, 0.0779, 0.8436], ["N", 0.4397, 0.273, 0.7769], ["Al", 0.9162, 0.7586, 0.7073], ["N", 0.0079, 0.4147, 0.8685], ["N", 0.811, 0.8572, 0.7025], ["Al", 0.3674, 0.9954, 0.6397], ["N", 0.1947, 0.2894, 0.7789], ["N", 0.0895, 0.352, 0.7328], ["Al", 0.4451, 0.8109, 0.9462], ["N", 0.0035, 0.5086, 0.9636], ["N", 0.941, 0.4092, 0.6959], ["Si", 0.9931, 0.9471, 0.7622], ["N", 0.6372, 0.1456, 0.9134], ["N", 0.1303, 0.4979, 0.9129], ["N", 0.8204, 0.5591, 0.7133], ["Si", 0.4427, 0.3027, 0.7382], ["Al", 0.0875, 0.7527, 0.8481], ["N", 0.239, 0.4709, 0.6795], ["N", 0.5212, 0.9876, 0.9627], ["N", 0.5151, 0.8218, 0.7596], ["N", 0.2638, 0.5995, 0.6286], ["N", 0.3927, 0.407, 0.8728], ["Si", 0.1457, 0.2426, 0.7444], ["N", 0.9667, 0.9307, 0.9018]]}, "definitions": "The barrier for holes is the channel's valence edge less the insulator's, and that for electrons is the insulator's conduction edge less the channel's. By our own rule, the glass's valence edge passes over one filled level for every 20 anions, which in oxides usually puts it 0.2 to 0.7 eV under the highest, and with nitrogen can put it further. Its conduction edge passes over up to as many empty levels that are spread over fewer than ten atoms.", "run_times": ["r²SCAN and HSE06 on the channel's crystal (4 atoms): 11 s on 16 vCPUs (Intel Xeon).", "melt, quench and vibrations of the glass with PET-MAD, 6 runs (136 atoms): 3,605 to 3,691 s each on 4 vCPUs (AMD EPYC).", "r²SCAN relaxation of the glass in the DFT code, 5 runs (136 atoms): 85 to 642 s each on 16 vCPUs (AMD EPYC, Intel Xeon).", "levels of the glass in the DFT code, once with HSE06 and twice with dielectric-dependent PBE0, 5 runs (136 atoms): 170 to 253 s each on 16 vCPUs (AMD EPYC).", "r²SCAN relaxation of the glass in the DFT code, with no result: 170 s on 16 vCPUs (AMD EPYC).", "melt and quench of the insulator on the channel with PET-MAD, 10 runs (319 atoms): 1,586 to 2,080 s each on 16 vCPUs (AMD EPYC).", "r²SCAN relaxation of the stack in the DFT code, 10 runs (409 atoms): 298 to 858 s each on 16 vCPUs (Intel Xeon)."]}